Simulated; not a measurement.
{"formula": "AgCd2InSe4", "space_group": "I-42m", "property": "point defect", "of": {"defect": "Cd on Ag's site"}, "method": {"name": "r²SCAN+rVV10 supercell at one k-point, searched from several starting structures in PBEsol, corrected for its size, and set against HSE06's band edges", "program": "VASP 6.6.1, with our DFT code for the band edges and the permittivity, and pydefect 0.10.1 for the correction", "known_error": "This sort of defect wasn't checked systematically, but donors' levels deeper than 0.1 eV were 0.4 eV from measured ones on average, and anion vacancies' 0.6 eV; formation energies were 0.5 eV off for Schottky and Frenkel pairs, nearly all in halides, and a like calculation of neutral oxygen vacancies was 0.8 eV off."}, "notes": ["Charges from +1 to −1 were calculated, in a supercell of 48 atoms whose images lie 11.4 Å apart. There, at one mean-value k-point, away from Γ, VASP relaxed eight defect structures with PBEsol, and then, with r²SCAN+rVV10, the best at each charge that the defect held. A relaxation stops, often at its first step in the second functional, once it is predicted to gain under 4 meV more in the first or 8 meV in the second, and that gain is counted. One that runs out of steps may have up to 50 meV left. The size correction (after Kumagai and Oba) uses a static permittivity of 10.4 to 10.6 by axis.", "Only the nearest neighbours are listed, so longer bonds may be left out.", "The remaining notes are on the crystal's structure and ground state.", "r²SCAN+rVV10 puts Cu's and Ag's filled d levels too high, so such a compound's gap is typically 0.6 to 1.1 eV too narrow, and can close."], "caution": "Some of these results are doubtful; see the notes after them.", "values": {"host_band_gap_eV": 1.19, "stable_charges": [1, 0], "transition_levels": [{"charges": "+1/0", "above_valence_band_eV": 1.18, "below_conduction_band_eV": 0.01, "kind": "shallow donor"}], "formation_energy_with_fermi_level_at_valence_band_top_eV": {"+1": -0.72, "0": 0.46}, "formation_energy_with_fermi_level_in_mid_gap_eV": -0.13, "growth_for_these_energies": {"favours_the_defect": "most", "chemical_potentials_from_elements_at_0_K_eV": {"Cd": -1.01, "Ag": 0.0}, "in_equilibrium_with": ["elemental Ag", "solid CdSe from the Materials Project", "solid CdIn₂Se₄ from the Materials Project"]}, "opposite_growth": {"chemical_potentials_from_elements_at_0_K_eV": {"Cd": -1.4, "Ag": -0.16}, "in_equilibrium_with": ["solid AgInSe₂ from the Materials Project", "solid AgSe₂ (structure by analogy)", "solid Ag₂Se from the Materials Project"], "adds_to_formation_energy_eV": 0.23}}, "structure": {"cell": {"a": 6.115, "c": 11.978}, "sites": [["Ag", "2a", 0, 0, 0], ["Cd", "4d", 0, 0.5, 0.25], ["In", "2b", 0, 0, 0.5], ["Se", "8i", 0.2468, 0.2468, 0.3769]], "relaxed_in": "r²SCAN+rVV10", "starting_structure": "a calculated one from the Alexandria database"}, "ground_state": {"method": "r²SCAN+rVV10", "program": "our DFT code", "energy_above_hull_meV_per_atom": 1, "magnetic_order": "none"}, "notes_on_the_results": {"notes": ["Aligned by the mean electrostatic potential, HSE06's valence-band top lies 0.32 eV below r²SCAN+rVV10's, and its conduction-band bottom 0.24 eV above r²SCAN+rVV10's, whose gap is 0.63 eV with the supercell's settings. Unless it is said below, a deep level stays put while those edges move, so its depth changes by that edge's shift.", "The level (+1/0) is shallow: no deeper state of its electron was found by a search that began in PBEsol, and a hydrogen-like model with a calculated band mass of 0.1 free-electron masses binds it by roughly 0.013 eV.", "At a charge of +1, it has 4 Se at 2.68 Å, where Ag had 4 Se at 2.64 Å.", "These energies put the crystal 1 meV per atom above its competing phases of other formulas, which is within the functional's error, so it is taken as level with them, which narrows the chemical potentials' range or fixes them.", "At a charge of −1 the extra electrons spread widely from each of the search's usual starting structures that settled in PBEsol, whose conduction band lies too low. So four distorted starting structures were relaxed again at a k-point where that band lies 0.62 eV higher. The lowest structure that kept those electrons localised gave no such state back at the usual k-point, with its atoms held. A DX centre isn't ruled out.", "With the Fermi level less than 0.72 eV above the valence-band top its energy is below zero, so it would form until it had pushed the Fermi level back."]}, "run_times": {"this_property": ["Our DFT code, r²SCAN single point, 2 runs (8 atoms): 6 s (75 k-points) and 12 s (200 k-points) on 4 vCPUs (Intel Xeon 6975P-C).", "Our DFT code, r²SCAN single point with band energies, 3 runs (8 atoms): from 8 s (75 k-points, bands at 4 k-points) to 14 s (5×5×5 k-mesh, bands at 70 k-points) on 4 vCPUs, summing to 31 s.", "Our DFT code, HSE06 single point (8 atoms, 75 k-points): 36 s on 16 vCPUs (AMD EPYC).", "Our DFT code, r²SCAN DFPT Γ-point phonons, permittivity and Born charges with their ground state (8 atoms, 200 k-points, further k-points of its own for the field's response): 4.3 min on 4 vCPUs (Intel Xeon 6975P-C).", "pydefect, finite-size charge corrections, 8 runs: 2 to 3 s each on 4 vCPUs (Intel Xeon), summing to 18 s.", "Its runs, timed or not, include those on the perfect crystal, and any on an element, but not those behind its hull of competing phases."]}}